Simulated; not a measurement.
{"property": "adsorption energy", "adsorbate": "W(CO)6", "adsorbate_name": "hexacarbonyltungsten", "adsorbate_formula": "C6O6W", "surface": "bare cubic TaN(100), distorted", "series": ["Adsorption of the metal carbonyls on bare cubic TaN(100), distorted, changing the metal", "Adsorption of compounds of W on bare cubic TaN(100), distorted, changing the ligands"], "definition": "The energy of the slab with one adsorbate, less those of the relaxed clean slab and the free adsorbate, so that a negative one means binding. It has no zero-point, thermal or spin–orbit term.", "method": "Plane-wave PAW DFT, with a dipole correction and Gaussian smearing of 0.2 eV, extrapolated to none. r²SCAN+rVV10 relaxed the slabs at a cutoff of 570 eV with a Γ-centred 3×3 mesh. rev-vdW-DF2 and vdW-DF2 each relaxed the lowest structure and its references again, with no search of its own (so a looser form may be lower in it) and with the slab scaled to its own lattice, at 510 eV (570 for vdW-DF2). The free adsorbate is in a box, at Γ with 0.01 eV of smearing, relaxed from a conformer that the learned potential OrbMol chose. The DFT code's cutoffs are the middle of a smooth edge, and its single points have its search for lower electronic states. The slab's runs have no spin, and that with the adsorbate was tested for a magnetic state.", "slab": "The slab was cut from the bulk crystal, with 3 atomic layers. The lowest is held at the bulk's places. The best arrangements from annealing with the learned potential PET-MAD-S were at most 0.01 eV lower in DFT. Its cell has 48 Ta and 48 N, and one adsorbate on one side, which is 0.65 per nm².", "search": "The learned potential PET-MAD with D3 and another learned potential proposed poses from 240 starts and 64 further moves. DFT took a few steps in 10 trials, and went on to relax 2. The search was for the whole molecule, and didn't look for its reactions, whose products may lie much lower. Starts were put in contact, so a barrier may lie between the gas and a structure here.", "known_errors": "Against 5 measured energies of small molecules on RuO₂, IrO₂ and TiN, r²SCAN+rVV10 failed our check. It missed them by 0.47 eV on average (41% of their mean), mostly binding too strongly. The other methods' errors in the energies were 31% in rev-vdW-DF2, 17% in vdW-DF2 and 36% in RPBE. None of those adsorbates had W. Against the RPA on its own structures, on Cu, Ru, Mo and TiN, r²SCAN+rVV10 bound molecules more strongly by 0.42 eV on average (44%, in 38 cases), and atoms and radicals by 0.45 eV (12%, in 17). rev-vdW-DF2 did so by 21% and 13%. In 70 random cases, two searches that were at least as thorough as this one differed by over 0.05 eV in five (by up to 1.2 eV, or about 50%), and in a sixth only one of them found a minimum with the molecule whole. So a lower structure is missed in a few per cent or more. In 25 cases, 1.3 to 2 times the area moved the energy by 0.02 eV on average (1%), and 0.19 at most. On ten metallic faces two more held layers moved CO's and O's energies by 0.06 eV on average (2%), and by 0.13 at most. ", "notes": ["Real cubic TaN has vacancies. This perfect, thin slab distorts, which lifts one top N in four and lowers the energy by about 0.17 eV for each top Ta. That pattern is this cell's, not a measured one, and an adsorbate can change it.", "The energies here count from a higher, metastable form."], "doubts": ["Some of these results are doubtful; see the notes after them."], "adsorption_energy_eV": {"r²SCAN+rVV10": -3.47, "rev-vdW-DF2": -2.88, "vdW-DF2": -1.44}, "agreement": "The 3 functionals agree on the sign. They span 2.03 eV, or 59% of r²SCAN+rVV10's value.", "log10_of_the_desorption_rate_per_s": {"about": "Only an estimate, which takes the binding energy for the barrier. Its prefactor of 1e16 per second is assumed, and could be off by two or three powers of ten. Each 0.1 eV of error in the energy is about another, and r²SCAN+rVV10 mostly binds too strongly, so the true rate is probably higher, and may lie outside the range. A reaction may come first.", "150 °C": {"r²SCAN+rVV10": -25, "range_over_the_functionals": [-25, -1]}, "300 °C": {"r²SCAN+rVV10": -15, "range_over_the_functionals": [-15, 3]}}, "in_r²SCAN+rVV10": {"geometry": {"about": "A bond here is a distance within 0.4 Å of the sum of two covalent radii, or 0.3 Å with H.", "binding": "2 of its C are each bonded to 2 Ta of the surface; 4 of its O are each bonded to 1 Ta of the surface. Within the slab 1 Ta–N bond formed.", "bonds_to_the_surface": {"adsorbate C (which had bonds to 1 O and 1 W) to surface Ta (which had 5 N among its neighbours)": {"ang": [2.05, 2.05, 2.47, 2.47], "bond_index_ICOBI": [1.0, 1.0, 0.18, 0.18]}, "adsorbate O (which had bonds to 1 C) to surface Ta (which had 5 N among its neighbours)": {"ang": [2.11, 2.11, 2.28, 2.28], "bond_index_ICOBI": [0.51, 0.51, 0.29, 0.29]}}, "height_of_its_lowest_C_over_the_outermost_N_ang": 1.77, "its_most_changed_bonds_free_and_adsorbed_ang": {"W–C": [[2.048, 2.274], [2.048, 2.271], [2.048, 1.996], [2.048, 1.997]], "C–O": [[1.142, 1.278], [1.142, 1.277], [1.142, 1.196], [1.142, 1.196]]}, "largest_move_in_the_slab_but_for_H_ang": {"N": 0.73}, "shortest_distance_to_its_periodic_images_ang": 7.07}, "parts_of_the_energy_eV": {"straining_the_slab": 3.13, "straining_the_adsorbate": 4.02, "joining_the_two_in_those_shapes": -10.62}, "rVV10's_term_within_the_whole_eV": -0.98, "bader_charges_e": {"net_on_the_adsorbate's_atoms": -2.51, "at_its_closest_bonds_before_and_after": {"adsorbate O (which had bonds to 1 C)": [-1.17, -1.21], "adsorbate C (which had bonds to 1 O and 1 W)": [0.9, 0.14], "surface Ta (which had 5 N among its neighbours)": [1.82, 1.94]}}, "dipole_of_the_free_adsorbate_debye": 0.0, "work_function_clean_and_covered_eV": [3.35, 4.25], "d_band_centre_of_the_clean_site_from_the_fermi_level_eV": {"Ta": 0.56}, "other_relaxed_structures": [{"binding": "3 of its O are each bonded to 1 Ta of the surface; 1 of its C is bonded to 1 N and 1 Ta of the surface. Within the slab 3 Ta–N bonds opened.", "closest_bonds": ["adsorbate O (which had bonds to 1 C) to surface Ta (which had 5 N among its neighbours), 1.93 Å", "adsorbate C (which had bonds to 1 O and 1 W) to surface Ta (which had 5 N among its neighbours), 2.23 Å"], "energy_from_the_same_zero_eV": -3.15}], "structure": {"about": "In Å, from the slab's nearest atom, with z along the outward normal.", "cell_ang": [[12.409, 0.0, 0.0], [0.0, 12.409, 0.0], [0.0, 0.0, 26.0]], "adsorbate": ["W 0.18 -1.55 2.68", "C 1.83 -0.50 2.27", "O 2.88 -0.06 1.91", "C 1.58 -3.01 1.64", "O 2.82 -3.23 1.83", "C -1.22 -0.09 1.64", "O -2.46 0.13 1.83", "C 0.93 -2.72 4.15", "O 1.35 -3.38 4.98", "C -0.57 -0.38 4.15", "O -0.98 0.28 4.98", "C -1.47 -2.60 2.27", "O -2.52 -3.04 1.91"], "nearest_atoms_of_the_slab": ["Ta 0.00 0.00 0.00", "Ta 0.36 -3.10 0.00", "Ta -2.82 0.04 -0.24", "Ta 3.19 -3.14 -0.24", "Ta -2.92 -3.19 -0.33", "Ta 3.28 0.09 -0.33", "N 1.76 -1.41 -0.36", "N -1.40 -1.69 -0.36", "N -1.39 1.71 -0.26", "N 1.75 -4.81 -0.26", "N -1.34 -4.70 -0.15", "N 1.70 1.60 -0.15", "N 4.85 -4.68 -0.15", "N -4.49 1.58 -0.15", "N -4.47 -1.50 -0.11", "N 4.83 -1.60 -0.11", "N 4.88 1.61 -0.04", "N -4.52 -4.71 -0.05", "Ta -3.02 3.18 -0.37", "Ta 3.39 -6.29 -0.37"]}}, "as_the_other_functionals_relaxed_it": {"rev-vdW-DF2": {"lattice_longer_by_percent": 0.4, "binding": "2 of its C are each bonded to 1 Ta of the surface; 4 of its O are each bonded to 1 Ta of the surface.", "bond_from_its_C_to_Ta_ang": 2.07}, "vdW-DF2": {"lattice_longer_by_percent": 2.9, "binding": "2 of its C are each bonded to 1 Ta of the surface; 4 of its O are each bonded to 1 Ta of the surface. Within the slab 1 Ta–N bond formed.", "bond_from_its_C_to_Ta_ang": 2.06}}, "orbital_levels_from_the_vacuum_eV": {"about": "An empty level within 1.2 eV of the vacuum is left out.", "r²SCAN+rVV10": {"free_adsorbate": {"highest_filled": -6.6, "lowest_empty": -2.74}}}, "notes_on_the_results": {"doubts": ["In vdW-DF2 an atom of the slab far from the adsorbate moved by 0.6 Å, so that value may depend on the size of the cell, and compare two forms of the slab.", "With the adsorbate, r²SCAN+rVV10 has a magnetic state about 0.04 eV lower, which wasn't taken."]}, "runs_below": "They are those on the slab with its adsorbate, and any that ran out of memory. The references' had like inputs, and are left out with their warnings. The first steps were stopped after six on purpose, which the DFT code can call a failure.", "run_times": ["run in the DFT code that needed more memory, 12 runs: 126 to 425 s each on 8 vCPUs (AMD EPYC, Intel Xeon).", "relaxations with a learned potential, and not DFT (109 atoms): 46 s on one shared H100.", "search for poses with the learned potential PET-MAD-S 1.6.0 and D3 (109 atoms): 1,552 s on 16 vCPUs (AMD EPYC).", "r²SCAN+rVV10 first steps from several poses in the DFT code, 3 runs (109 atoms): 1,215 to 2,230 s each on 16 vCPUs (AMD EPYC, Intel Xeon).", "r²SCAN+rVV10 relaxation, 2 runs (109 atoms): 547 to 796 s each on 16 vCPUs (AMD EPYC).", "r²SCAN+rVV10 single point (109 atoms): 4,638 s on 32 vCPUs (AMD EPYC).", "r²SCAN+rVV10 single point (109 atoms): 601 s on 16 vCPUs (AMD EPYC).", "rev-vdW-DF2 relaxation (109 atoms): 725 s on 16 vCPUs (AMD EPYC).", "rev-vdW-DF2 single point (109 atoms): 162 s on 16 vCPUs (AMD EPYC).", "vdW-DF2 relaxation (109 atoms): 1,558 s on 16 vCPUs (AMD EPYC).", "vdW-DF2 single point (109 atoms): 240 s on 16 vCPUs (AMD EPYC)."]}